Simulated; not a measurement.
{"formula": "LaPd5", "space_group": "P6/mmm", "property": "electron–phonon coupling and superconductivity", "method": {"name": "Harmonic phonons and their coupling to the electrons by linear response in r²SCAN, without spin–orbit coupling, and then the isotropic Eliashberg equations, with an assumed μ* of 0.13, the conventional value (arXiv:cond-mat/9604124), which we take at the phonons' root mean square energy", "program": "dft", "known_error": "In our tests on 39 superconductors it gave 0.3 to 5.5 times the measured transition temperature, and typically 1.3 times, on 20 its λ was typically 1.5 times the value inferred from experiment, and a few metals that hardly superconduct, or don't, got transitions of up to 12 K."}, "notes": ["The mesh of phonons stands for a supercell 16 Å wide. The electrons' smearing of 0.4 eV, with which the phonons were calculated, can hide a weak charge-density wave. For the sums over the Fermi surface, the phonons and their coupling were interpolated onto a much denser mesh.", "Our own script gets the gap at 0 K, which is Δ and not 2Δ, from the isotropic transition by Mitrović's fit, the coherence length from that gap, and the penetration depth from λ and the plasma energy, as means over directions for a crystal without defects."], "caution": "Some of these results are doubtful; see the notes after them.", "values": {"electron_phonon_coupling_lambda": 0.7, "lambda_by_the_element_that_moves": {"La": 0.13, "Pd": 0.57}, "three_lowest_branches_share_of_lambda_percent": 45, "most_strongly_coupled_share_of_the_zone_that_gives_half_of_lambda_percent": 31, "superconducting_temperature_K": 2.3, "superconducting_temperature_at_other_mu_star_K": {"0.10": 3.1, "0.16": 1.6}, "superconducting_temperature_anisotropic_K": 3.0, "superconducting_temperature_by_mcmillans_formula_K": 2.5, "superconducting_temperature_by_allen_and_dynes_formula_K": 2.6, "superconducting_gap_meV": 0.35, "gap_spread_percent": 77, "london_penetration_depth_nm": 64, "coherence_length_nm": 110, "sommerfeld_coefficient_with_phonon_enhancement_mJ_per_K2_per_mol_of_formula_units": 28, "states_of_both_spins_at_fermi_level_per_eV_per_atom": 1.17, "plasma_energy_eV": 4.0, "root_mean_square_fermi_speed_1e6_m_per_s": 0.31, "coupling_weighted_logarithmic_mean_phonon_energy_meV": 8.1, "coupling_weighted_root_mean_square_phonon_energy_meV": 11, "lambda_times_mean_square_phonon_energy_meV2": 80, "phonon_energy_below_which_half_of_lambda_lies_meV": 8.2, "highest_phonon_energy_meV": 34}, "structure": {"cell": {"a": 5.346, "c": 4.465}, "sites": [["La", "1a", 0, 0, 0], ["Pd", "2c", "1/3", "2/3", 0], ["Pd", "3g", 0.5, 0, 0.5]], "relaxed_in": "r²SCAN", "starting_structure": "a measured one from the Crystallography Open Database"}, "ground_state": {"method": "r²SCAN", "program": "dft", "energy_above_hull_meV_per_atom": 0, "magnetic_order": "none"}, "notes_on_the_results": {"notes": ["The density of states is averaged over much less than 0.1 eV, and a mean over that range differs from it.", "The anisotropic transition temperature is from equations that let the gap vary over the Fermi surface, and follow the density of states away from the Fermi level. At a quarter of that temperature, the middle 90% of the states at the Fermi level have gaps of 0.29 to 0.62 meV, a spread of 77% of their mean.", "With an eighth of the points on the mesh for the Fermi surface, λ comes out within 1%, and the transition within 0.1 K. The density of states on the mesh for the Fermi surface is 4% below the converged one, so λ is probably about as much too low. The figure that is given for the states at the Fermi level is the converged one, and not the mesh's. There were 3 runs, in which the phonons' mesh, the k-points and the Fermi surface's mesh stood for supercells of the following widths. At 13, 27 and 81 Å, a calculated phonon was imaginary, at 1.8i meV, and λ was 0.73. At 13, 40 and 81 Å, λ was 0.70. The run at 16, 48 and 96 Å gave this result. Since another run had very soft or imaginary phonons, the crystal may be nearly unstable, and the result is rougher than usual. At q = (0.5, 0, 0) and q = (0.5, 0, 0.5) in the reciprocal axes of the cell that is given, where a distortion would double the primitive cell, the phonons are merely interpolated, so an instability there could be missed.", "The Fermi level lies on a narrow peak, where the density of states is 54% above its mean over about 0.2 eV either way. The smeared phonons don't feel that peak, and scattering would wash it out, so λ may be too high. Spin fluctuations are left out, and if they are strong here they would lower the transition, or remove it."]}, "run_times": {"this_property": ["r²SCAN single point, 2 runs (6 atoms): 2 s (5×5×5 k-mesh) and 7 s (891 k-points) on 4 vCPUs (AMD EPYC 9R45).", "r²SCAN relaxation (6 atoms, 441 k-points, 4 steps): 13 s on 4 vCPUs (Intel Xeon Platinum 8488C).", "r²SCAN DFPT electron–phonon coupling with its ground state, Boltzmann resistivity and Eliashberg equations, 3 runs (6 atoms): from 4.6 min (6×6×6 k-mesh, 3×3×3 q-mesh, 18×18×18 fine k- and q-mesh) to 8.5 min (972 k-points, 36-point q-mesh, 7,776-point fine k- and q-mesh) on 60 vCPUs (Intel Xeon), summing to 18 min.", "Together these used 19 vCPU-hours."]}}